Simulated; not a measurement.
{"formula": "Cu2PdO4", "space_group": "P-1", "property": "effective masses", "method": {"name": "r²SCAN without spin–orbit coupling or phonons, as the bare bands' conductivity masses, averaged over each edge's carriers at 300 K", "program": "The DFT code and BoltzTraP2 26.3.1", "known_error": "We have no test on magnets, whose masses depend strongly on the functional."}, "notes": ["A carrier's mass is the harmonic mean over directions.", "The distance to the next band is the least at one k-point, among the states within 0.1 eV of the edge.", "The moments are held in their order, which a real crystal may have lost at 300 K. Another order, even of nearly the same energy, can halve or double a heavy mass.", "Coordinates of k are in the reciprocal axes of the conventional cell.", "The remaining notes are on the crystal's structure and ground state.", "r²SCAN binds monovalent Cu in oxides too weakly against divalent Cu and the metal, by about 0.1 eV for each Cu atom in our test against measurement. So it makes Cu₂O unstable against CuO and Cu, though the real one is stable.", "r²SCAN can choose the wrong magnetic order, or give one to a crystal that really has none."], "caution": "Some of these results are doubtful; see the notes after them.", "values": {"electron_mass_mₑ": 0.76, "electron_masses_by_direction_mₑ": {"at 7° from [101]": 0.46, "at 26° from [10−1]": 0.9, "at 15° from the normal to the ac plane": 1.5}, "electron_density_of_states_mass_mₑ": 1.3, "effective_density_of_conduction_states_at_300_K_per_cm3": 3.9e+19, "conduction_bottom_at": "near k = (0.33, 0.25, 0.63)", "distance_to_the_next_conduction_band_of_its_spin_eV": 0.65, "hole_mass_mₑ": 2.8, "hole_masses_by_direction_mₑ": {"at 27° from [1−10]": 1.6, "at 21° from [11−1]": 3.0, "at 9° from c": 10}, "hole_density_of_states_mass_mₑ": 3.4, "effective_density_of_valence_states_at_300_K_per_cm3": 1.6e+20, "valence_top_at": "zone-boundary point k = (0, 0, 0.5)", "distance_to_the_next_valence_band_of_its_spin_eV": 0.37}, "structure": {"cell": {"a": 3.11, "b": 4.99, "c": 5.246, "alpha": 66.26, "beta": 80.75, "gamma": 85.03}, "sites": [["Cu", "2i", 0.3253, 0.3035, 0.4316], ["Pd", "1a", 0, 0, 0], ["O", "2i", 0.1136, 0.4235, 0.7422], ["O", "2i", 0.4296, 0.037, 0.2446]], "relaxed_in": "r²SCAN", "starting_structure": "a calculated one from the Alexandria database"}, "ground_state": {"method": "r²SCAN", "program": "dft", "energy_above_hull_meV_per_atom": 81, "magnetic_order": "antiferromagnetic"}, "notes_on_the_results": {"notes": ["The gap of these bands, 0.13 eV, is well under HSE06's, 1.18, but HSE06 can overstate the gaps of such compounds, so either may be the nearer.", "The remaining notes are on the crystal's structure and ground state.", "The crystal's relaxation began in space group C2/m with 7 atoms in the primitive cell, and didn't keep that symmetry.", "The pattern of the opposed spins is in doubt, since the order that was lowest in rougher runs seems to lack a change of structure by which the ground state gained.", "Against the structure on which the magnetic orders were first compared, the lowest one's relaxation strains the crystal by up to 11.2% and shifts atoms by up to 0.16 Å.", "Without a U, the gap in r²SCAN of a compound with moments on an open d shell can be several times too narrow."]}, "run_times": {"this_property": ["r²SCAN single point with band energies, 6 runs (7 atoms, 560 k-points, spin-polarised): from 17 s (bands at 40 k-points) to 29 s (bands at 292 k-points) on 16 vCPUs, summing to 2.3 min.", "BoltzTraP2, band interpolation and Boltzmann transport (7 atoms, 6 bands, 680 irreducible k-points): 34 s on 4 vCPUs (AMD EPYC).", "Together these used 40 vCPU-minutes."]}}